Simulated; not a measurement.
{"formula": "MgHgS2", "space_group": "Pna2_1", "property": "lattice thermal conductivity", "of": {"temperature_K": 300}, "method": {"name": "the phonons' Boltzmann equation with three-phonon, four-phonon and isotope scattering, and wave-like tunnelling between branches, on forces from r²SCAN", "program": "The DFT code, phono3py 4.13 and FourPhonon 1.3, with our own scripts for the force constants", "known_error": "In our test of r²SCAN near 300 K on 44 crystals that are bonded in three dimensions, it lay typically 13% above single crystals' measured values and 50% above polycrystals', and one in ten was off by a factor of 2."}, "notes": ["Mg and Hg are ordered here on sites with like surroundings, over which a real sample may mix them at random. The conductivity is the ordered model's. Scattering by disorder is left out, so the disordered alloy's may be several times lower, above all where it mixes unlike masses.", "The conductivity is a mean over directions, for the perfect lattice as it is at 0 K, whether or not that survives to this temperature.", "The force constants were fitted to the forces in 86 randomly displaced supercells, with Born charges found by perturbation theory with r²SCAN.", "The strongest bonds set the cubic forces' share, which says little of a loosely held atom.", "The carriers' medians are weighted by the heat that each mode carries, and that of the free path needn't be the product of the other two. These medians follow whichever modes still carry the heat, so more scattering can raise them.", "Branches are counted from the lowest at each wavevector.", "The phonons' mesh has 441 wavevectors, and a listed mode's share of the heat is that of all its equivalent wavevectors together. The modes nearest Γ also stand for the longer waves that the mesh misses, so their shares, and those of the lowest frequencies, depend on the mesh. The four-phonon rates are sampled at random, so the lifetime and share of a mode that is scattered mostly that way can be far off.", "Tunnelling between branches is in the conductivity, and is left out of the shares of the heat and of the medians.", "Wavevectors q are in the reciprocal axes of the conventional cell.", "The values leave out spin–orbit coupling.", "The remaining notes are on the crystal's structure and ground state.", "The gap in r²SCAN is typically 20 to 30% too narrow, by our tests."], "values": {"conductivity_W_per_m_K": 0.98, "conductivity_by_axis_W_per_m_K": {"a": 0.92, "b": 1.0, "c": 0.98}, "isotopically_pure_conductivity_W_per_m_K": 0.99, "conductivity_in_100_nm_grains_W_per_m_K": 0.75, "conductivity_by_axis_within_one_100_nm_grain_W_per_m_K": {"a": 0.72, "b": 0.75, "c": 0.77}, "frequency_below_which_heat_is_carried_in_100_nm_grains_cm-1": {"50%": 44, "90%": 257}, "percent_of_heat_by_the_lowest_three_branches_in_100_nm_grains": 38, "lattice_thermal_diffusivity_mm2_per_s": 0.63, "isochoric_heat_capacity_MJ_per_m3_K": 1.55, "heat_carriers": {"median_free_path_nm": 17, "median_speed_km_per_s": 1.5, "median_lifetime_ps": 12, "percent_of_heat_capacity_that_carries_half_the_heat": 0.53}, "frequency_below_which_heat_is_carried_cm-1": {"50%": 25, "90%": 166}, "percent_of_heat_by_frequency_cm-1": {"0 to 50": 66, "50 to 100": 5, "100 to 150": 18, "150 to 200": 3, "200 to 250": 1, "250 to 300": 1, "300 to 350": 4, "over 350": 3}, "percent_of_heat_by_branch": {"1": 21, "2": 24, "3": 8, "4": 1, "5": 4, "6": 2, "7 to 48": 40}, "modes_that_carry_the_most_heat": [{"branch": 3, "at": "q = (0, 1/7, 0)", "equivalent_wavevectors": 2, "frequency_cm-1": 23, "speed_km_per_s": 3.5, "lifetime_ps": 35, "percent_of_heat": 4.6}, {"branch": 2, "at": "q = (0, 1/7, 0)", "equivalent_wavevectors": 2, "frequency_cm-1": 11, "speed_km_per_s": 1.7, "lifetime_ps": 120, "percent_of_heat": 3.7}, {"branch": 1, "at": "q = (0, 1/7, 0)", "equivalent_wavevectors": 2, "frequency_cm-1": 11, "speed_km_per_s": 1.7, "lifetime_ps": 99, "percent_of_heat": 3.0}, {"branch": 2, "at": "q = (0, 1/7, 1/9)", "equivalent_wavevectors": 4, "frequency_cm-1": 16, "speed_km_per_s": 2.2, "lifetime_ps": 36, "percent_of_heat": 2.9}, {"branch": 2, "at": "q = (1/7, 0, 0)", "equivalent_wavevectors": 2, "frequency_cm-1": 12, "speed_km_per_s": 1.7, "lifetime_ps": 82, "percent_of_heat": 2.8}, {"branch": 2, "at": "q = (1/7, 1/7, 1/9)", "equivalent_wavevectors": 8, "frequency_cm-1": 18, "speed_km_per_s": 1.6, "lifetime_ps": 32, "percent_of_heat": 2.6}, {"branch": 1, "at": "q = (1/7, 1/7, 1/9)", "equivalent_wavevectors": 8, "frequency_cm-1": 17, "speed_km_per_s": 1.4, "lifetime_ps": 40, "percent_of_heat": 2.6}, {"branch": 2, "at": "q = (1/7, 1/7, 0)", "equivalent_wavevectors": 4, "frequency_cm-1": 16, "speed_km_per_s": 1.6, "lifetime_ps": 55, "percent_of_heat": 2.5}], "heat_capacity_weighted_anharmonic_linewidth_percent_of_frequency": 3.8, "cubic_forces_at_classical_thermal_displacements_percent_of_harmonic": 26, "four_phonon_percent_of_heat_carrying_phonons_scattering": 27, "tunnelling_percent_of_conductivity": 16}, "structure": {"cell": {"a": 7.107, "b": 8.167, "c": 6.687}, "sites": [["Mg", "4a", 0.0837, 0.1247, 0], ["Hg", "4a", 0.0874, 0.624, 0.0017], ["S", "4a", 0.0745, 0.1175, 0.3661], ["S", "4a", 0.0894, 0.6334, 0.3859]], "relaxed_in": "r²SCAN", "starting_structure": "a calculated one from the Alexandria database"}, "ground_state": {"method": "r²SCAN", "program": "dft", "energy_above_hull_meV_per_atom": 35, "magnetic_order": "none"}, "notes_on_the_results": {"notes": ["The conductivity would be 42% higher without four-phonon scattering, and unchanged in the relaxation-time approximation.", "Our own correction for the longest sound waves, which phono3py's mesh samples poorly, gives 14% of the conductivity.", "The grains' walls are taken to scatter every phonon. The conductivity in grains includes 0.15 W/(m K) of tunnelling, which was calculated again with the walls' scattering added to the modes' widths. The values by axis within one grain include tunnelling.", "Tunnelling isn't calculated again for the mean values without four-phonon scattering and with one isotope of each element, but is held at 0.15 W/(m K).", "By the fitted force constants, the lowest optical mode at Γ is 27 cm⁻¹, moving the atoms mostly along a, with 93% of its kinetic energy on Hg; and the lowest mode of the waves that double the cell, at q = (1/2, 0, 0), is 25 cm⁻¹, with 88% of its kinetic energy on Hg and 10% on S. Under 40 cm⁻¹ the fit can be off by tens of cm⁻¹, and can hide a weak instability. A mode can be low because its atoms are heavy, so these shares needn't show which atom is held most loosely.", "A separate calculation of its harmonic spectrum, by frozen waves, found no imaginary mode at its own wavevectors."]}, "run_times": {"this_property": ["Drawing of randomly displaced supercells: 1 s on 4 vCPUs (Intel Xeon).", "r²SCAN single point, 90 runs: from 7 s (64 atoms, 4 k-points) to 65 s (80 atoms, 12 k-points) on 16 vCPUs, summing to 26 min.", "r²SCAN DFPT permittivity and Born charges with their ground state (16 atoms, 48 k-points, 150-point k-mesh for the density and further k-points of its own for the field's response): 99 s on 16 vCPUs (Intel Xeon).", "phono3py and FourPhonon, phonon Boltzmann transport with three-phonon scattering and randomly sampled four-phonon processes, after a fit of force constants to given forces (16 atoms, 441 three-phonon q-points): 2.9 min on 16 vCPUs (Intel Xeon).", "Together these used 8.3 vCPU-hours."]}}